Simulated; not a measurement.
{"formula": "C14H12CuN6NiO2", "space_group": "C2/c", "property": "Bader charges", "method": {"name": "r²SCAN+rVV10, with Bader's analysis of the density", "program": "our DFT code", "known_error": "In our tests on over 100 crystals, our DFT code's and VASP's mean charges of an element differed by 0.01 e in the median, and by about 0.3 e at most, in perchlorates, where our DFT code's match a calculation with all the electrons."}, "notes": ["Sites are numbered by element in the order of the structure's list, and are given only where an element's atoms differ by 0.05 e or more.", "A Bader charge is not an oxidation state: in a salt it's usually smaller, and in an alloy it also counts how the atoms share the space.", "Our own script averages the atoms' charges, and gives any maximum of the density on a bond between two like atoms of a non-metal or metalloid to those atoms.", "The remaining notes are on the crystal's structure and ground state.", "r²SCAN binds monovalent Cu in oxides too weakly against divalent Cu and the metal, by about 0.1 eV for each Cu atom in our test against measurement. So it makes Cu₂O unstable against CuO and Cu, though the real one is stable.", "Without a U, the gap in r²SCAN+rVV10 of a compound with moments on an open d shell can be several times too narrow.", "r²SCAN+rVV10 can choose the wrong magnetic order, or give one to a crystal that really has none."], "caution": "The crystal's structure or ground state is in some doubt; see the notes after the results.", "structure": {"cell": {"a": 14.635, "b": 14.779, "c": 7.195, "beta": 109.42}, "sites": [["Cu", "4c", 0.25, 0.25, 0], ["Ni", "4e", 0, 0.5166, 0.25], ["C", "8f", 0.0239, 0.1261, 0.5244], ["C", "8f", 0.0352, 0.0331, 0.5598], ["C", "8f", 0.0897, 0.1856, 0.6468], ["C", "8f", 0.0891, 0.3949, 0.8588], ["C", "8f", 0.0918, 0.4294, 0.3581], ["C", "8f", 0.1167, 0.0055, 0.7148], ["C", "8f", 0.1781, 0.0692, 0.8325], ["O", "8f", 0.1928, 0.2036, 0.2656], ["N", "8f", 0.1453, 0.3379, 0.9222], ["N", "8f", 0.1516, 0.3753, 0.4242], ["N", "8f", 0.1645, 0.1585, 0.8027], ["H", "8f", 0.0366, 0.154, 0.0934], ["H", "8f", 0.0817, 0.2577, 0.6213], ["H", "8f", 0.1328, 0.0653, 0.2491], ["H", "8f", 0.177, 0.2611, 0.3141], ["H", "8f", 0.2395, 0.0483, 0.9565], ["H", "8f", 0.2461, 0.1781, 0.3744]], "relaxed_in": "r²SCAN+rVV10", "starting_structure": "a measured one from the Crystallography Open Database"}, "values": {"mean_charges_e": {"Cu": 1.24, "Ni": 0.78, "C": 0.39, "O": -1.24, "N": -1.4, "H": 0.28}, "charges_of_unlike_sites_e": {"C1": -0.02, "C2": -0.01, "C3": 0.52, "C4": 0.89, "C5": 0.86, "C6": -0.03, "C7": 0.53, "N1": -1.45, "N2": -1.45, "N3": -1.31, "H1": 0.12, "H2": 0.12, "H3": 0.12, "H4": 0.61, "H5": 0.11, "H6": 0.62}, "mean_basin_volumes_Å3": {"Cu": 9.6, "Ni": 12.8, "C": 10.4, "O": 17.9, "N": 17.5, "H": 4.3}}, "ground_state": {"method": "r²SCAN+rVV10", "program": "our DFT code", "energy_above_hull_meV_per_atom": 246, "magnetic_order": "ferromagnetic", "kind_of_order_is_decided_in_this_method": false}, "notes_on_the_results": {"notes": ["The remaining notes are on the crystal's structure and ground state.", "Its volume ends 5% smaller than in the measured structure from which it began.", "The magnetic order is undecided, since the lowest states are too close to rank with confidence."]}, "run_times": {"this_property": ["Our DFT code, r²SCAN+rVV10 single point with Bader charges (72 atoms, 72 k-points, spin-polarised): 2.9 min on 16 vCPUs (AMD EPYC)."]}}